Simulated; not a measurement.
{"material": "Hf0.5Zr0.5O2 with La on 6.25% of the cation sites and Ta on 6.25% of the cation sites, as a (001) film at +2% biaxial strain", "series": ["Hf0.5Zr0.5O2 with 2 X on cation sites and 2 Ta on cation sites, in a cell of 32 formula units, as a (001) film at +2% strain: the element X changes", "Hf0.5Zr0.5O2 with 2 La on cation sites and 2 Ta on cation sites, in a cell of 32 formula units, as a (001) film: the strain changes", "Fluorite oxides with 2 La on cation sites and 2 Ta on cation sites, in a cell of 32 formula units, as a (001) film at +2% strain: the host changes"], "method": "Plane-wave PAW DFT in our DFT code, with static nuclei, in a neutral periodic cell of 32 formula units, Hf14Zr14La2Ta2O64. Structures were searched with the learned potential PET-MAD, which also proposed the steps, and relaxed on r²SCAN+rVV10's forces at the k-point (¼, ¼, ¼). Values in r²SCAN, PBEsol and LDA are each relaxed again in that functional, on its own lattice, and HSE06's are single points on the r²SCAN+rVV10 structures. Energies, gaps and charges are taken on four k-points that include Γ, after a search for lower electronic states, which also tries spin in the main method, and in the others if the gap is narrow. A gap is between the last filled and the first empty level there, a defect's included. The smooth cutoff is centred at 570 eV, or 510 eV in HSE06. The film is a bulk cell with no surfaces, whose plane is held at this strain from the same composition's stress-free polar phase (positive is tensile). It can stretch and shear out of that plane. The polar phase's long axis is a, its polar and spacer layers alternate along b, and its polar axis is c. Space groups are those of the pure oxides. Each phase was tested for a plateau by relaxing its atoms further, towards 0.001 eV/Å, and then its cell if they moved, and any fall of over 0.5 meV per formula unit was kept. The cations are in one fixed quasi-random arrangement. VASP 6.6.1 repeated the r²SCAN+rVV10 points at (¼, ¼, ¼) and 600 eV. Coordinations are Hoppe's effective ones, with their weighted bond lengths. The search for the tetragonal phase leans against forms in which Hf and Zr lose their eighth bond, and of two searches for a sevenfold phase, one that keeps it whole is preferred to one that half collapses. Each rival phase is clamped to the same plane, in the lowest of the orientations that fit it best. The polar phase has the film's named orientation, and is listed again in its own lowest one, which is the fair match for its rivals. Lattices are in the first one's axes. The orientations that are tried follow the pure phase's shape and symmetry, so with dopants or vacancies an untried one can lie lower. The other methods keep the main one's orientations, which needn't be their lowest, as the functionals differ in how far they favour a denser one. A phase that wasn't found may last in an orientation that fits less well. Two cells' levels are lined up by the mean electrostatic potential at their O atoms. There is no vibrational, surface or interface energy.", "known_errors": ["The checks against measurements give mean differences, for r²SCAN+rVV10 unless another method is named. Our marks were set beforehand. A value's is in brackets, and changes between compositions or stresses have to be within 50% of their size, with 80% going the right way.", "The polar phase's lattice constants, against measured ones of HfO2 with Ce, Y or Zr and of ZrO2: 0.6% off on 16 values (mark 1%). This met our marks.", "The HSE06 gap, against a film of Hf0.5Zr0.5O2: 6% too high on 1 value (mark 10%). This met our marks.", "The tetragonal phase's energy over the monoclinic's at 0 K, against the heats of that change in hot HfO2 and ZrO2: 28% too high on 2 values (mark 30%); the change is 98% off. This missed our marks.", "Whether the dopants with which one lab found a high remanent polarisation (Y, La, Sr, Ba, Nd, Sm and Er) favour polar over monoclinic HfO2, at 6.25%, more than those with a low one (Al, Ga, In, Mg, Co and Ni): 42 of 42 pairs go the right way. This met our marks. The order within either group wasn't tested.", "Which way HfO2's phases move with more Y, Sr, Ba, Mg or Ce, against experiment: 5 of 6 go the right way. This met our marks. The wrong one is Mg's.", "Other dopants weren't checked, nor the effects of vacancies or strain.", "VASP's r²SCAN+rVV10 differs by 6% on 23 energies (of 36 meV per formula unit on average).", "In undoped crystals, on 33 energies (of 47 meV per formula unit on average), the differences from the RPA are 6% for r²SCAN+rVV10, 33% for r²SCAN, 13% for PBEsol, 35% for LDA and 50% for HSE06.", "A doped cell's stress-free phases are searched twice, the second time harder. So a lower form may remain.", "Another quasi-random arrangement of the dopants changed 84 energies between phases by 24% on average, and 28 meV per formula unit at most."], "doubts": ["Some of these results are doubtful; see the notes after them."], "energy_over_the_polar_phase_meV_per_formula_unit": {"monoclinic (P2₁/c)": {"r²SCAN+rVV10": -51.7, "r²SCAN": -67.4, "PBEsol": -68.5, "LDA": -56.6, "HSE06": -78.7, "r²SCAN+rVV10 in VASP": -54.3, "methods_agree_on_the_sign": "yes"}, "antipolar orthorhombic (Pbca)": {"r²SCAN+rVV10": -17.5, "r²SCAN": -8.0, "PBEsol": -15.0, "LDA": -20.2, "HSE06": -4.8, "r²SCAN+rVV10 in VASP": -19.1, "methods_agree_on_the_sign": "yes"}, "tetragonal (P4₂/nmc)": {"r²SCAN+rVV10": -18.6, "LDA": -17.1, "HSE06": -46.5, "r²SCAN+rVV10 in VASP": -20.2, "methods_agree_on_the_sign": "yes among these, but there is no value in r²SCAN and PBEsol"}, "best-oriented polar": {"r²SCAN+rVV10": -10.6, "r²SCAN": -10.5, "PBEsol": -9.8, "LDA": -9.4, "HSE06": -10.4, "r²SCAN+rVV10 in VASP": -10.8, "methods_agree_on_the_sign": "yes"}}, "lowest_of_these": {"r²SCAN+rVV10": "monoclinic", "r²SCAN": "monoclinic", "PBEsol": "monoclinic", "LDA": "monoclinic", "HSE06": "monoclinic", "r²SCAN+rVV10 in VASP": "monoclinic"}, "changes": {"from": "Hf0.5Zr0.5O2 with La on 6.25% of the cation sites and Ta on 6.25% of the cation sites, as a (001) film at 0% biaxial strain", "the monoclinic (P2₁/c) phase's energy over that of the polar phase in the film's named orientation, in meV per formula unit": {"r²SCAN+rVV10": -36.6, "r²SCAN": -38.8, "PBEsol": -37.1, "LDA": -37.3, "HSE06": -42.2, "methods_agree_on_the_sign": "yes"}, "the antipolar orthorhombic (Pbca) phase's energy over that of the polar phase in the film's named orientation, in meV per formula unit": {"r²SCAN+rVV10": -2.7, "r²SCAN": 1.7, "PBEsol": -3.3, "LDA": -5.8, "HSE06": 2.2, "methods_agree_on_the_sign": "no"}, "the tetragonal (P4₂/nmc) phase's energy over that of the polar phase in the film's named orientation, in meV per formula unit": {"r²SCAN+rVV10": -48.0, "LDA": -42.2, "HSE06": -73.2, "methods_agree_on_the_sign": "yes among these, but there is no value in r²SCAN and PBEsol", "note": "In the other case the tetragonal cell has lost many of its eighth bonds. Its record lists a further doubt on this."}, "the best-oriented polar phase's energy over that of the polar phase in the film's named orientation, in meV per formula unit": {"r²SCAN+rVV10": -10.6, "r²SCAN": -10.5, "PBEsol": -9.8, "LDA": -9.4, "HSE06": -10.4, "methods_agree_on_the_sign": "yes"}, "the polar phase's gap, in eV": {"r²SCAN+rVV10": 0.04, "r²SCAN": 0.07, "PBEsol": 0.04, "LDA": 0.01, "HSE06": 0.03, "methods_agree_on_the_sign": "too close to tell"}, "the polar phase's last filled and first empty levels, in eV": {"HSE06": [-0.05, -0.02]}}, "phases": {"polar orthorhombic (Pca2₁)": {"search": "PET-MAD relaxed 17 starts, of which 17 kept this phase, and r²SCAN+rVV10 refined 1.", "r²SCAN+rVV10": {"a_b_c_A": [5.378, 5.18, 5.041], "angles_deg": [89.4, 89.8, 90.0], "volume_per_cation_site_A3": 35.11, "by_element": {"La": {"coordination": 6.8, "bond_A": 2.394, "bader_charge_e": 2.16}, "Hf": {"coordination": 6.4, "bond_A": 2.137, "bader_charge_e": 2.73}, "Zr": {"coordination": 6.6, "bond_A": 2.158, "bader_charge_e": 2.69}, "Ta": {"coordination": 6.1, "bond_A": 2.037, "bader_charge_e": 3.02}, "O": {"coordination": 3.2, "bond_A": 2.145, "bader_charge_e": -1.35}}, "mean_anion_shifts_from_fluorite_A": {"tetragonal_along_a": 0.379, "polar_along_c": 0.248, "antipolar_along_c": 0.254}, "mean_stress_in_the_plane_GPa": 7.4, "rms_shift_from_the_pure_phase_A": 0.13}, "r²SCAN": {"a_b_c_A": [5.397, 5.191, 5.066], "angles_deg": [89.4, 90.1, 90.0]}, "PBEsol": {"a_b_c_A": [5.368, 5.173, 5.032], "angles_deg": [89.4, 89.8, 90.0]}, "LDA": {"a_b_c_A": [5.32, 5.135, 4.982], "angles_deg": [89.5, 89.7, 90.0]}, "gap_eV": {"r²SCAN+rVV10": 4.16, "r²SCAN": 4.21, "PBEsol": 3.66, "LDA": 3.62, "HSE06": 5.29}}, "monoclinic (P2₁/c)": {"search": "PET-MAD relaxed 18 starts, of which 18 kept this phase, and r²SCAN+rVV10 refined 2.", "r²SCAN+rVV10": {"a_b_c_A": [5.378, 5.18, 5.164], "angles_deg": [90.6, 99.0, 90.0], "volume_per_cation_site_A3": 35.52, "by_element": {"La": {"coordination": 6.6, "bond_A": 2.355, "bader_charge_e": 2.15}, "Hf": {"coordination": 6.5, "bond_A": 2.124, "bader_charge_e": 2.72}, "Zr": {"coordination": 6.6, "bond_A": 2.141, "bader_charge_e": 2.68}, "Ta": {"coordination": 6.2, "bond_A": 2.034, "bader_charge_e": 3.03}, "O": {"coordination": 3.3, "bond_A": 2.134, "bader_charge_e": -1.34}}, "mean_stress_in_the_plane_GPa": 0.1}, "r²SCAN": {"a_b_c_A": [5.397, 5.191, 5.177], "angles_deg": [90.6, 99.1, 90.0]}, "PBEsol": {"a_b_c_A": [5.368, 5.173, 5.161], "angles_deg": [90.5, 99.5, 90.0]}, "LDA": {"a_b_c_A": [5.32, 5.135, 5.121], "angles_deg": [90.5, 99.6, 90.0]}, "gap_eV": {"r²SCAN+rVV10": 4.06, "r²SCAN": 4.08, "PBEsol": 3.53, "LDA": 3.5, "HSE06": 5.17}, "last_filled_and_first_empty_levels'_shifts_from_the_polar_phase_eV": {"HSE06": [0.04, -0.08]}}, "antipolar orthorhombic (Pbca)": {"search": "PET-MAD relaxed 18 starts, of which 18 kept this phase, and r²SCAN+rVV10 refined 1.", "r²SCAN+rVV10": {"a_b_c_A": [5.378, 5.18, 4.966], "angles_deg": [90.0, 89.8, 90.0], "volume_per_cation_site_A3": 34.59, "by_element": {"La": {"coordination": 6.9, "bond_A": 2.391, "bader_charge_e": 2.15}, "Hf": {"coordination": 6.7, "bond_A": 2.15, "bader_charge_e": 2.73}, "Zr": {"coordination": 6.7, "bond_A": 2.164, "bader_charge_e": 2.69}, "Ta": {"coordination": 6.7, "bond_A": 2.063, "bader_charge_e": 3.03}, "O": {"coordination": 3.3, "bond_A": 2.153, "bader_charge_e": -1.35}}, "mean_stress_in_the_plane_GPa": 7.6}, "r²SCAN": {"a_b_c_A": [5.397, 5.191, 4.981], "angles_deg": [90.0, 89.8, 90.0]}, "PBEsol": {"a_b_c_A": [5.368, 5.173, 4.96], "angles_deg": [90.0, 89.8, 90.0]}, "LDA": {"a_b_c_A": [5.32, 5.135, 4.92], "angles_deg": [90.0, 89.8, 90.0]}, "gap_eV": {"r²SCAN+rVV10": 3.93, "r²SCAN": 3.93, "PBEsol": 3.43, "LDA": 3.41, "HSE06": 5.05}, "last_filled_and_first_empty_levels'_shifts_from_the_polar_phase_eV": {"HSE06": [0.05, -0.18]}}, "tetragonal (P4₂/nmc)": {"search": "PET-MAD relaxed 17 starts, of which 17 kept this phase, and r²SCAN+rVV10 refined 1.", "r²SCAN+rVV10": {"a_b_c_A": [5.378, 5.18, 5.155], "angles_deg": [90.3, 98.0, 90.0], "volume_per_cation_site_A3": 35.55, "by_element": {"La": {"coordination": 6.9, "bond_A": 2.379, "bader_charge_e": 2.16}, "Hf": {"coordination": 6.4, "bond_A": 2.118, "bader_charge_e": 2.72}, "Zr": {"coordination": 6.3, "bond_A": 2.129, "bader_charge_e": 2.68}, "Ta": {"coordination": 5.6, "bond_A": 1.988, "bader_charge_e": 3.01}, "O": {"coordination": 3.1, "bond_A": 2.122, "bader_charge_e": -1.34}}, "mean_stress_in_the_plane_GPa": -0.1, "rms_shift_from_the_pure_phase_A": 0.41, "share_of_Hf_and_Zr_with_eight_bonds_of_those_that_vacancies_allow": 0.0}, "LDA": {"a_b_c_A": [5.32, 5.135, 5.11], "angles_deg": [90.1, 98.7, 90.0]}, "gap_eV": {"r²SCAN+rVV10": 4.48, "LDA": 3.91, "HSE06": 5.62}, "last_filled_and_first_empty_levels'_shifts_from_the_polar_phase_eV": {"HSE06": [-0.02, 0.31]}}, "best-oriented polar": {"search": "PET-MAD relaxed 18 starts, of which 18 kept this phase, and r²SCAN+rVV10 refined 2.", "r²SCAN+rVV10": {"a_b_c_A": [5.378, 5.18, 5.019], "angles_deg": [89.3, 90.0, 90.0], "volume_per_cation_site_A3": 34.95, "by_element": {"La": {"coordination": 6.8, "bond_A": 2.388, "bader_charge_e": 2.16}, "Hf": {"coordination": 6.4, "bond_A": 2.136, "bader_charge_e": 2.73}, "Zr": {"coordination": 6.6, "bond_A": 2.154, "bader_charge_e": 2.69}, "Ta": {"coordination": 6.1, "bond_A": 2.036, "bader_charge_e": 3.03}, "O": {"coordination": 3.2, "bond_A": 2.142, "bader_charge_e": -1.35}}, "mean_stress_in_the_plane_GPa": 5.8}, "r²SCAN": {"a_b_c_A": [5.397, 5.191, 5.038], "angles_deg": [89.2, 90.0, 90.0]}, "PBEsol": {"a_b_c_A": [5.368, 5.173, 5.01], "angles_deg": [89.3, 90.0, 90.0]}, "LDA": {"a_b_c_A": [5.32, 5.135, 4.965], "angles_deg": [89.3, 90.0, 90.0]}, "gap_eV": {"r²SCAN+rVV10": 4.16, "r²SCAN": 4.22, "PBEsol": 3.66, "LDA": 3.6, "HSE06": 5.3}, "last_filled_and_first_empty_levels'_shifts_from_the_polar_phase_eV": {"HSE06": [0.01, 0.02]}}, "non-polar orthorhombic (Pbcn)": {"not_found": "It wasn't found without stress, so it wasn't tried as a film."}}, "r²SCAN+rVV10_structure_of_the_polar_phase": {"cell_A": [[10.755, 0.0, 0.0], [0.0, 10.36, 0.0], [0.035, 0.103, 10.082]], "fractional_positions": {"La": "0.0059 0.0011 0.0018; 0.5063 0.4974 0.4986", "Hf": "0.0163 0.0080 0.5024; 0.9871 0.2444 0.7495; 0.0149 0.5080 0.5003; 0.9818 0.7434 0.2576; 0.2663 0.2364 0.4959; 0.2659 0.7485 0.5034; 0.4879 0.2396 0.2450; 0.4829 0.2404 0.7540; 0.5148 0.5064 0.0014; 0.4880 0.7449 0.2482; 0.7362 0.0093 0.7508; 0.7666 0.2497 0.0034; 0.7707 0.2409 0.5038; 0.7665 0.7416 0.9985", "Zr": "0.9870 0.2466 0.2540; 0.0125 0.5082 0.9996; 0.9821 0.7404 0.7445; 0.2368 0.0057 0.2497; 0.2372 0.0094 0.7483; 0.2620 0.2424 0.9959; 0.2338 0.5078 0.7512; 0.2707 0.7417 0.9993; 0.5162 0.0072 0.9995; 0.5135 0.0070 0.4959; 0.7361 0.0124 0.2497; 0.7377 0.5107 0.2491; 0.7351 0.5045 0.7506; 0.7616 0.7446 0.4992", "Ta": "0.2323 0.5075 0.2492; 0.4876 0.7438 0.7497", "O": "0.1436 0.1498 0.1332; 0.1138 0.1408 0.3776; 0.1386 0.1397 0.6226; 0.1238 0.1556 0.8683; 0.0717 0.4150 0.1830; 0.1873 0.4094 0.4169; 0.0718 0.4062 0.6725; 0.1821 0.4107 0.9262; 0.1504 0.6329 0.1252; 0.1066 0.6363 0.3710; 0.1398 0.6395 0.6200; 0.1089 0.6385 0.8726; 0.0829 0.8943 0.1948; 0.1834 0.9087 0.4353; 0.0688 0.9066 0.6780; 0.1955 0.8998 0.9180; 0.3889 0.1171 0.1228; 0.3623 0.0935 0.3761; 0.3890 0.1131 0.6237; 0.3635 0.1075 0.8750; 0.3148 0.3616 0.1751; 0.4238 0.3167 0.4138; 0.3245 0.3523 0.6638; 0.4296 0.3437 0.9255; 0.3940 0.6096 0.1271; 0.3433 0.6172 0.3648; 0.3861 0.6290 0.6363; 0.3647 0.6097 0.8759; 0.3301 0.8498 0.1659; 0.4343 0.8379 0.4247; 0.3265 0.8490 0.6750; 0.4421 0.8387 0.9153; 0.6371 0.1435 0.1203; 0.6104 0.1387 0.3693; 0.6411 0.1338 0.6209; 0.6070 0.1383 0.8718; 0.5667 0.4065 0.1782; 0.6942 0.3964 0.4168; 0.5793 0.3955 0.6945; 0.6814 0.4116 0.9344; 0.6395 0.6390 0.1195; 0.6215 0.6543 0.3674; 0.6376 0.6504 0.6345; 0.6040 0.6452 0.8726; 0.5730 0.9070 0.1749; 0.6817 0.9112 0.4276; 0.5656 0.8977 0.6798; 0.6860 0.9096 0.9266; 0.8769 0.1260 0.1361; 0.8643 0.1093 0.3807; 0.8937 0.1091 0.6278; 0.8501 0.1239 0.8684; 0.8269 0.3574 0.1686; 0.9388 0.3421 0.4291; 0.8237 0.3442 0.6735; 0.9362 0.3428 0.9255; 0.8926 0.6185 0.1246; 0.8625 0.6088 0.3762; 0.8874 0.6074 0.6227; 0.8564 0.5987 0.8772; 0.8258 0.8531 0.1673; 0.9308 0.8441 0.4272; 0.8171 0.8479 0.6727; 0.9242 0.8217 0.9142"}}, "notes_on_the_results": {"doubts": ["The cell that is listed as tetragonal is so only on average. It has distorted with the cell's own period, and only 0% of the Hf and Zr that could have eight bonds keep them. An undistorted tetragonal phase would lie higher.", "In r²SCAN, the tetragonal phase distorted past our own limits for counting it as that phase. It ended 0.43 Å rms from the pure tetragonal phase, with 6 atoms over 0.7 Å from its sites, and 26% of the way to the antipolar phase.", "In PBEsol, the tetragonal phase distorted past our own limits for counting it as that phase. It ended 0.43 Å rms from the pure tetragonal phase, with 6 atoms over 0.7 Å from its sites, and 26% of the way to the antipolar phase."]}, "run_times": ["one phase's search with PET-MAD, and its r²SCAN+rVV10 relaxations in our DFT code, 10 runs (96 atoms): 121 to 1,197 s each on 8 vCPUs (AMD EPYC).", "tighter r²SCAN+rVV10 relaxations of the phases in our DFT code, 6 runs (96 atoms): 75 to 160 s each on 8 vCPUs (AMD EPYC 9755, Intel Xeon).", "one phase's r²SCAN+rVV10 relaxations in our DFT code as a clamped film, with starts and steps from PET-MAD, 5 runs (96 atoms): 149 to 298 s each on 8 vCPUs (AMD EPYC, AMD EPYC 9755, Intel Xeon).", "r²SCAN+rVV10 single points in our DFT code, with a search for lower electronic states and Bader charges (96 atoms): 2,295 s on 8 vCPUs (AMD EPYC 9755).", "the phases, bands and saddle relaxed again in r²SCAN, in our DFT code, with steps from PET-MAD (96 atoms): 3,966 s on 8 vCPUs (AMD EPYC 9755).", "tighter r²SCAN relaxations of the phases in our DFT code (96 atoms): 364 s on 8 vCPUs (AMD EPYC 9755).", "r²SCAN single points in our DFT code, with a search for lower electronic states (96 atoms): 970 s on 8 vCPUs (AMD EPYC 9755).", "the phases, bands and saddle relaxed again in PBEsol, in our DFT code, with steps from PET-MAD (96 atoms): 3,035 s on 8 vCPUs (AMD EPYC 9755).", "tighter PBEsol relaxations of the phases in our DFT code (96 atoms): 286 s on 8 vCPUs (AMD EPYC 9755).", "PBEsol single points in our DFT code, with a search for lower electronic states (96 atoms): 195 s on 8 vCPUs (AMD EPYC 9755).", "the phases, bands and saddle relaxed again in LDA, in our DFT code, with steps from PET-MAD (96 atoms): 2,581 s on 8 vCPUs (AMD EPYC 9755).", "tighter LDA relaxations of the phases in our DFT code (96 atoms): 187 s on 8 vCPUs (AMD EPYC 9755).", "LDA single points in our DFT code, with a search for lower electronic states (96 atoms): 183 s on 8 vCPUs (AMD EPYC 9755).", "HSE06 single points in our DFT code, with a search for lower electronic states, 2 runs (96 atoms): 83 s each on one H100."]}